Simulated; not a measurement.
{"formula": "Zn3MnCr8Se16", "space_group": "R3m", "property": "band gap", "method": {"name": "HSE06, without phonons or spin–orbit coupling", "program": "dft", "known_error": "In our tests on 44 magnetic insulators of 3d metals, HSE06 missed the measured gap, mostly an edge of absorption, by 0.7 eV on average, and was usually too wide."}, "notes": ["Whether the gap is direct is left open, since the calculated cell is nearly 2 copies of a smaller one, whose bands it folds together.", "HSE06 can open a false gap in a magnetic chalcogenide, pnictide or intermetallic compound of V, Cr, Fe, Co or Ni that is really a metal, or make a real gap far too wide: in one of our tests three times the measured one.", "The remaining notes are on the crystal's structure and ground state.", "r²SCAN can choose the wrong magnetic order, or give one to a crystal that really has none."], "structure": {"cell": {"a": 7.472, "c": 36.609}, "sites": [["Zn", "3a", 0, 0, 0], ["Zn", "3a", 0, 0, 0.1249], ["Zn", "3a", 0, 0, 0.5], ["Mn", "3a", 0, 0, 0.6252], ["Cr", "3a", 0, 0, 0.3126], ["Cr", "3a", 0, 0, 0.8124], ["Cr", "9b", 0.1664, 0.8336, 0.3963], ["Cr", "9b", 0.1668, 0.8332, 0.8954], ["Se", "3a", 0, 0, 0.1919], ["Se", "3a", 0, 0, 0.433], ["Se", "3a", 0, 0, 0.6932], ["Se", "3a", 0, 0, 0.9326], ["Se", "9b", 0.1525, 0.8475, 0.2689], ["Se", "9b", 0.1541, 0.8459, 0.7694], ["Se", "9b", 0.1793, 0.8207, 0.0226], ["Se", "9b", 0.1793, 0.8207, 0.5222]], "relaxed_in": "r²SCAN", "starting_structure": "a calculated one from the Materials Project"}, "values": {"band_gap_eV": 1.26, "gap_type": null, "least_direct_gap_eV": null}, "ground_state": {"method": "r²SCAN", "program": "dft", "energy_above_hull_meV_per_atom": 0, "band_gap_eV": 0.79, "magnetic_order": "ferromagnetic"}, "run_times": {"this_property": ["HSE06 single point with band energies (28 atoms, 16 k-points, bands at 4 k-points, spin-polarised): 2.0 min on 32 vCPUs (AMD EPYC).", "PBEsol+U single point, 6 runs (28 atoms, 4 k-points, spin-polarised): 9 to 29 s each on 4 vCPUs, summing to 1.8 min.", "PBEsol+U search for the lowest filling of the orbitals (28 atoms, 4 k-points, spin-polarised, light settings): 46 s on 4 vCPUs (Intel Xeon 6975P-C).", "HSE06 single point with band energies (28 atoms, 16 k-points, bands at 4 k-points, spin-polarised): 7.8 min on 32 vCPUs (AMD EPYC).", "Together these used 5.4 vCPU-hours."]}}